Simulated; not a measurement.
{"formula": "Rb2PbZrSe4", "space_group": "P2/m", "property": "band gap", "method": {"name": "HSE06, without phonons or spin–orbit coupling, but for the values that name the coupling", "program": "dft", "known_error": "In our tests on 27 semiconductors to which it gave under 1 eV, HSE06 missed the measured gap by 0.2 eV on average."}, "notes": ["The change that spin–orbit coupling makes to the gap is from HSE06 made self-consistent with it.", "Coordinates of k are in the reciprocal axes of the conventional cell."], "structure": {"cell": {"a": 7.468, "b": 4.132, "c": 8.124, "beta": 106.18}, "sites": [["Rb", "1a", 0, 0, 0], ["Rb", "1e", 0.5, 0.5, 0], ["Pb", "1f", 0, 0.5, 0.5], ["Zr", "1g", 0.5, 0, 0.5], ["Se", "2m", 0.2667, 0, 0.6991], ["Se", "2n", 0.2938, 0.5, 0.3088]], "relaxed_in": "r²SCAN+rVV10", "starting_structure": "a calculated one from the Alexandria database"}, "values": {"band_gap_eV": 0.98, "gap_type": "indirect", "valence_top_at": "zone-boundary point k = (0.5, 0, 0)", "conduction_bottom_at": "Γ", "least_direct_gap_eV": 1.14, "least_direct_gap_at": "zone-boundary point k = (0.5, 0, 0)", "band_gap_with_spin_orbit_eV": 0.93, "least_direct_gap_with_spin_orbit_eV": 1.09}, "ground_state": {"method": "r²SCAN+rVV10", "program": "dft", "energy_above_hull_meV_per_atom": 15, "band_gap_eV": 0.61, "band_gap_with_spin_orbit_eV": 0.57, "magnetic_order": "none"}, "notes_on_the_results": {"notes": ["The coupling changes the ground state's gap by at most a third, and on average narrows its direct gaps by under a third of the least one, so the bands are taken not to be inverted by it."]}, "run_times": {"this_property": ["HSE06 single point with band energies, 3 runs (8 atoms): from 15 s (30 k-points, bands at 4 k-points) to 23 s (72 k-points, bands at 3 k-points) on 16 vCPUs (Intel Xeon), summing to 58 s.", "HSE06+SOC single point with band energies (8 atoms, 45 k-points, bands at 1 k-point): 2.7 min on 16 vCPUs (Intel Xeon).", "Together these used 59 vCPU-minutes."]}}